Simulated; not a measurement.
{"series": "Wet etching of Si(OSi(OH)₃)(OH)₂–OSi(OH)₃, with 3 further water molecules", "what_changes": "the etchant", "about": "These values are gathered from the members' own records, and the series may have further members that aren't given here. A pair of members is compared in the methods that have both. The methods disagree on it if two put it in opposite orders, each by more than any stated margin, and it's otherwise too close to tell if one is within that margin. Signs are counted likewise. A percentage is null where the mean size is within the margin. Agreement between methods doesn't show that they're right.", "quantities": [{"quantity": "the free-energy barrier at 25 °C, in kJ/mol, as the largest rise from the separate reactants, their complex or an intermediate", "methods_and_checks": ["Each cluster is a free molecule, whose name gives the bond that breaks after a dash, or as atoms 1 and 2 of its SMILES, and one step's rate isn't a film's etch rate. The functionals' values are def2-TZVPD single points by PySCF 2.15.1, in SMD water unless another continuum is named, on B3LYP-D4's structures, which a learned potential proposed, and with B3LYP-D4's vibrations. Any CCSD(T) is Psi4 1.11's DLPNO, with MP2's correction to the basis limit and ωB97M-V's solvation. The separate reactants are the cluster alone, and the etchant with its waters, each at 1 mol/L but for water, which is pure. Every method's barrier is along the path whose top is the lowest found by ωB97M-V, though it may start from a minimum beside that path, and every method's highest free energy is on that same path, which needn't be the lowest by the other methods. These calculations missed their check against measurements. ωB97M-V's barriers are 13 kJ/mol (17%) off on average for molecules in water, and order 49 of 53 clearly different pairs rightly, but its differences are about as far off as the measured ones are large. Against films' etch rates it's 27 kJ/mol (30%) off for Si, Ge and their compounds, and 44 (54%) too low for metals' oxides. It orders only 24 of 35 clear pairs of films rightly, and wrongly makes nitride faster than silica in dilute HF, and Ge slower than Si in H₂O₂.", {"for": ["OH⁻", "H₃O⁺ (hydrolysis)", "water, helped by H₃PO₄"], "about": "Water's own path also runs in such a bath, so a barrier above water's doesn't mean that this etchant slows the step."}, {"for": ["H₃O⁺ (hydrolysis)"], "about": "H₃O⁺ has to stay beside the bond, and one of its own few waters attacks, so its barrier is probably higher than in a bath. "}, {"for": ["HF with H₃O⁺"], "about": "The etchant's parts start together, and the cost of bringing them together from a dilute bath is left out."}], "members": [{"member": "water", "note": "Associative. Its record lists a doubt.", "ωB97M-V": 81.2, "PBE0-D3(BJ)": 85.7, "r²SCAN-D4": 78.5, "LC-ωPBE-D3(BJ)": 79.6, "ωB97M-V in C-PCM": 87.5}, {"member": "OH⁻", "note": "Associative.", "ωB97M-V": 50.9, "PBE0-D3(BJ)": 62.3, "r²SCAN-D4": 57.8, "LC-ωPBE-D3(BJ)": 57.0, "ωB97M-V in C-PCM": 49.4}, {"member": "H₃O⁺ (hydrolysis)", "note": "Associative.", "PBE0-D3(BJ)": 80.7, "r²SCAN-D4": 75.3, "LC-ωPBE-D3(BJ)": 85.0, "ωB97M-V in C-PCM": 77.9}, {"member": "HF", "note": "Associative.", "ωB97M-V": 49.5, "PBE0-D3(BJ)": 53.5, "r²SCAN-D4": 45.7, "LC-ωPBE-D3(BJ)": 53.9, "ωB97M-V in C-PCM": 57.5}, {"member": "F⁻", "note": "Associative.", "ωB97M-V": 52.7, "PBE0-D3(BJ)": 63.2, "r²SCAN-D4": 56.4, "LC-ωPBE-D3(BJ)": 62.9, "ωB97M-V in C-PCM": 51.4}, {"member": "HF₂⁻", "note": "Associative.", "ωB97M-V": 42.6, "PBE0-D3(BJ)": 49.1, "r²SCAN-D4": 42.0, "LC-ωPBE-D3(BJ)": 46.4, "ωB97M-V in C-PCM": 44.4}, {"member": "HF with H₃O⁺", "note": "Associative. Its zero leaves out the coming together of HF and H₃O⁺ from a dilute bath, whose free energy is +21 kJ/mol by ωB97M-V at 1 mol/L, from three waters round each.", "ωB97M-V": 54.4, "PBE0-D3(BJ)": 54.0, "r²SCAN-D4": 47.1, "LC-ωPBE-D3(BJ)": 58.7}, {"member": "H₃PO₄", "note": "Associative.", "ωB97M-V": 63.3, "LC-ωPBE-D3(BJ)": 60.5, "ωB97M-V in C-PCM": 69.2}, {"member": "water, helped by H₃PO₄", "note": "Associative.", "ωB97M-V": 79.0, "PBE0-D3(BJ)": 74.1, "r²SCAN-D4": 67.8, "LC-ωPBE-D3(BJ)": 73.1, "ωB97M-V in C-PCM": 78.3}]}, {"quantity": "the path's highest free energy above the separate reactants at 25 °C, in kJ/mol", "methods_and_checks": ["Each cluster is a free molecule, whose name gives the bond that breaks after a dash, or as atoms 1 and 2 of its SMILES, and one step's rate isn't a film's etch rate. The functionals' values are def2-TZVPD single points by PySCF 2.15.1, in SMD water unless another continuum is named, on B3LYP-D4's structures, which a learned potential proposed, and with B3LYP-D4's vibrations. Any CCSD(T) is Psi4 1.11's DLPNO, with MP2's correction to the basis limit and ωB97M-V's solvation. The separate reactants are the cluster alone, and the etchant with its waters, each at 1 mol/L but for water, which is pure. Every method's barrier is along the path whose top is the lowest found by ωB97M-V, though it may start from a minimum beside that path, and every method's highest free energy is on that same path, which needn't be the lowest by the other methods. These calculations missed their check against measurements. ωB97M-V's barriers are 13 kJ/mol (17%) off on average for molecules in water, and order 49 of 53 clearly different pairs rightly, but its differences are about as far off as the measured ones are large. Against films' etch rates it's 27 kJ/mol (30%) off for Si, Ge and their compounds, and 44 (54%) too low for metals' oxides. It orders only 24 of 35 clear pairs of films rightly, and wrongly makes nitride faster than silica in dilute HF, and Ge slower than Si in H₂O₂.", {"for": ["OH⁻", "H₃O⁺ (hydrolysis)", "water, helped by H₃PO₄"], "about": "Water's own path also runs in such a bath, so a barrier above water's doesn't mean that this etchant slows the step."}, {"for": ["H₃O⁺ (hydrolysis)"], "about": "H₃O⁺ has to stay beside the bond, and one of its own few waters attacks, so its barrier is probably higher than in a bath. "}, {"for": ["HF with H₃O⁺"], "about": "The etchant's parts start together, and the cost of bringing them together from a dilute bath is left out."}], "members": [{"member": "water", "ωB97M-V": 77.0, "PBE0-D3(BJ)": 72.8, "r²SCAN-D4": 65.4, "LC-ωPBE-D3(BJ)": 75.9}, {"member": "OH⁻", "ωB97M-V": 9.3, "PBE0-D3(BJ)": 14.3, "r²SCAN-D4": 6.4, "LC-ωPBE-D3(BJ)": 19.2, "ωB97M-V in C-PCM": 1.2}, {"member": "H₃O⁺ (hydrolysis)", "PBE0-D3(BJ)": 80.7, "r²SCAN-D4": 75.3, "LC-ωPBE-D3(BJ)": 85.0, "ωB97M-V in C-PCM": 77.9}, {"member": "HF", "ωB97M-V": 49.5, "PBE0-D3(BJ)": 51.1, "r²SCAN-D4": 41.9, "LC-ωPBE-D3(BJ)": 53.9, "ωB97M-V in C-PCM": 57.5}, {"member": "F⁻", "ωB97M-V": 42.4, "PBE0-D3(BJ)": 43.3, "r²SCAN-D4": 31.7, "LC-ωPBE-D3(BJ)": 55.4, "ωB97M-V in C-PCM": 32.5}, {"member": "HF₂⁻", "ωB97M-V": 39.1, "PBE0-D3(BJ)": 37.1, "r²SCAN-D4": 24.0, "LC-ωPBE-D3(BJ)": 46.4, "ωB97M-V in C-PCM": 32.7}, {"member": "HF with H₃O⁺", "ωB97M-V": 54.4, "PBE0-D3(BJ)": 54.0, "r²SCAN-D4": 47.1, "LC-ωPBE-D3(BJ)": 58.7}, {"member": "H₃PO₄", "ωB97M-V": 63.3, "PBE0-D3(BJ)": 59.3, "r²SCAN-D4": 54.4, "LC-ωPBE-D3(BJ)": 60.5, "ωB97M-V in C-PCM": 69.2}, {"member": "water, helped by H₃PO₄", "ωB97M-V": 79.0, "PBE0-D3(BJ)": 66.7, "r²SCAN-D4": 58.6, "LC-ωPBE-D3(BJ)": 73.1, "ωB97M-V in C-PCM": 78.3}]}, {"quantity": "the free energy of the whole reaction with the neutral reagent, between separate molecules with no explicit water at 25 °C, in kJ/mol", "methods_and_checks": ["Each cluster is a free molecule, whose name gives the bond that breaks after a dash, or as atoms 1 and 2 of its SMILES, and one step's rate isn't a film's etch rate. The functionals' values are def2-TZVPD single points by PySCF 2.15.1, in SMD water unless another continuum is named, on B3LYP-D4's structures, which a learned potential proposed, and with B3LYP-D4's vibrations. Any CCSD(T) is Psi4 1.11's DLPNO, with MP2's correction to the basis limit and ωB97M-V's solvation. The separate reactants are the cluster alone, and the etchant with its waters, each at 1 mol/L but for water, which is pure.", "Against eight measured equilibria, ωB97M-V's net reactions are 28 kJ/mol (109%) too favourable for the four in which HF replaces a borate's OH, and 6 (47%) off on average for the rest.", {"for": ["HF"], "about": "Against the NBS tables (Wagman et al., J. Phys. Chem. Ref. Data 11, Suppl. 2, 1982), ωB97M-V in SMD hydrates a lone HF 14 kJ/mol (43%) too weakly, and a water 4 kJ/mol (16%) too strongly, which by itself makes the side with HF too high."}], "members": [{"member": "water", "ωB97M-V": 6.4, "PBE0-D3(BJ)": 9.4, "r²SCAN-D4": 8.0, "LC-ωPBE-D3(BJ)": 8.7, "CCSD(T)": 6.4, "ωB97M-V in C-PCM": 9.0}, {"member": "HF", "ωB97M-V": -29.6, "PBE0-D3(BJ)": -25.5, "r²SCAN-D4": -30.4, "LC-ωPBE-D3(BJ)": -26.1, "CCSD(T)": -30.9, "ωB97M-V in C-PCM": -24.8}, {"member": "H₃PO₄", "ωB97M-V": 0.5, "PBE0-D3(BJ)": -0.4, "r²SCAN-D4": 0.4, "LC-ωPBE-D3(BJ)": -1.1, "CCSD(T)": 0.6, "ωB97M-V in C-PCM": -0.2}], "agreement": {"margin": 4.0, "all methods": {"on_each_member's_sign": {"agree": 2, "disagree": 0, "too_close_to_tell": 1}, "on_each_pair's_order": {"agree": 3, "disagree": 0}}, "PBE0-D3(BJ) against ωB97M-V": {"on_each_member's_sign": {"agree": 2, "disagree": 0, "too_close_to_tell": 1}, "on_each_pair's_order": {"agree": 3, "disagree": 0}, "mean_difference": 2.07, "mean_absolute_difference_as_percent_of_the_mean_size": 21.9, "mean_absolute_difference_in_changes_between_members_as_percent_of_their_mean_size": 13.9}, "r²SCAN-D4 against ωB97M-V": {"on_each_member's_sign": {"agree": 2, "disagree": 0, "too_close_to_tell": 1}, "on_each_pair's_order": {"agree": 3, "disagree": 0}, "mean_difference": 0.233, "mean_absolute_difference_as_percent_of_the_mean_size": 6.8, "mean_absolute_difference_in_changes_between_members_as_percent_of_their_mean_size": 6.7}, "LC-ωPBE-D3(BJ) against ωB97M-V": {"on_each_member's_sign": {"agree": 2, "disagree": 0, "too_close_to_tell": 1}, "on_each_pair's_order": {"agree": 3, "disagree": 0}, "mean_difference": 1.4, "mean_absolute_difference_as_percent_of_the_mean_size": 20.3, "mean_absolute_difference_in_changes_between_members_as_percent_of_their_mean_size": 14.2}, "CCSD(T) against ωB97M-V": {"on_each_member's_sign": {"agree": 2, "disagree": 0, "too_close_to_tell": 1}, "on_each_pair's_order": {"agree": 3, "disagree": 0}, "mean_difference": -0.4, "mean_absolute_difference_as_percent_of_the_mean_size": 3.8, "mean_absolute_difference_in_changes_between_members_as_percent_of_their_mean_size": 3.9}, "ωB97M-V in C-PCM against ωB97M-V": {"on_each_member's_sign": {"agree": 2, "disagree": 0, "too_close_to_tell": 1}, "on_each_pair's_order": {"agree": 3, "disagree": 0}, "mean_difference": 2.23, "mean_absolute_difference_as_percent_of_the_mean_size": 22.2, "mean_absolute_difference_in_changes_between_members_as_percent_of_their_mean_size": 15.3}}}]}